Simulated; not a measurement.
{"formula": "LaPb3", "space_group": "Pm-3m", "property": "relaxed structure and formation energy", "method": {"name": "r²SCAN", "program": "our DFT code", "known_error": "On alloys and other crystals with few anions or none in our tests, it missed measured formation enthalpies by 0.05 eV per atom and volumes by 1.5% on average. Its competing phases and elements may have used any of our builds. Put on one zero, their energies agreed within 0.13 meV per atom in nine of ten, but about one magnetic run in fifty ended in another state."}, "notes": ["A learned potential took the relaxation's first steps, and DFT finished it. No distortion of lower symmetry was looked for, except any that an order of spins or orbitals brings, so the crystal may be unstable against one.", "The values with spin–orbit coupling rest on a further run, with no atom moved. All the others leave it out. In our tests on six compounds, our DFT code and VASP differed by 0.01 eV per atom on average in the coupling's effect on the formation energy.", "The hull is built from a list of measured and predicted phases of these elements, in the same method. Most of those were relaxed by a learned potential and then loosely by DFT, which in a few left the potential's cell as it was.", "Without spin–orbit coupling, which lowers free atoms of Tl, Pb, Bi and Po, the cohesive energy is too high.", "The formation energy is relative to double hcp La and fcc Pb.", "Our list of phases has no other structure of this formula, so none was compared."], "caution": "Some of these results are doubtful; see the notes after them.", "values": {"formation_energy_eV_per_atom": -0.549, "energy_above_hull_meV_per_atom": 0, "cohesive_energy_eV_per_atom": 3.65, "band_gap_eV": 0.0, "states_at_fermi_level_per_eV_per_atom": null, "unenhanced_sommerfeld_coefficient_mJ_per_K2_per_mol_of_atoms": null, "density_g_per_cm3": 10.43, "volume_Å3_per_atom": 30.28, "magnetic_order": "none", "formation_energy_with_spin_orbit_eV_per_atom": -0.587, "band_gap_with_spin_orbit_eV": 0.0, "states_at_fermi_level_with_spin_orbit_per_eV_per_atom": 0.89, "dimensions_of_bonding": 3, "is_polar": false, "nearest_neighbours_Å": {"La–Pb": 3.5}, "neighbours": {"La": "12 Pb at 3.50 Å [cuboctahedron]", "Pb": "4 La at 3.50 Å and 8 Pb at 3.50 Å [cuboctahedron]"}, "lowest_mixture_of_other_formulas": [{"formula": "La2Pb5", "space_group": "Cmmm", "share_of_atoms": 0.875, "formation_energy_eV_per_atom": -0.608, "structure_is_by_analogy": true}, {"formula": "Pb", "share_of_atoms": 0.125}], "energy_above_that_mixture_meV_per_atom": -18}, "measured": ["Measured at an unlisted temperature: a = 4.906 Å (Transactions of the American Society for Metals 61, 435, 1968; COD 1538830). The relaxed volume is 2.6% larger.", "The measured enthalpy of formation is −0.594 ± 0.022 eV per atom, at 300 K, by direct isoperibol calorimetry, taken here to be of the form with space group Pm-3m (Ferro et al., Zeitschrift für anorganische und allgemeine Chemie, 1975).", "The measured linear thermal expansion is 17.7 × 10⁻⁶/K, at room temperature (Canepa et al., Solid State Communications, 1983).", "The measured superconducting critical temperature is 4.18 K (quoted by Maiwald and Aronson, arXiv:2109.14716, 2021).", "A measured enthalpy of formation is usually for about 298 K, and from the elements in their standard states. It includes zero-point motion and the heat that the compound and its elements take up from 0 K, which a calculated formation energy leaves out.", "Measured: band gap 0 eV (Cu3Au type, a metal, no gap).", "Measured: formation enthalpy -229.3 kJ/mol, or -0.5941 eV/atom (300 K, direct isoperibol calorimetry).", "Measured: formation enthalpy -206 kJ/mol (AuCu3 type, 298 K, calorimetry).", "Measured: formation enthalpy -229.3 kJ/mol (300 K, direct isoperibol calorimetry).", "Measured: volume 30.16 Å³/atom (diffraction).", "Measured: volume 29.52 Å³/atom (diffraction)."], "structure": {"cell": {"a": 4.948}, "sites": [["La", "1a", 0, 0, 0], ["Pb", "3c", 0, 0.5, 0.5]], "relaxed_in": "r²SCAN", "before_relaxation": {"source": "a measured one from the Crystallography Open Database", "space_group": "Pm-3m", "cell": {"a": 4.906}, "sites": [["La", "1a", 0, 0, 0], ["Pb", "3c", 0, 0.5, 0.5]]}}, "notes_on_the_results": {"notes": ["The relaxed crystal is itself among the listed phases, one from the Materials Project, and the Materials Project or the COD lists a sample in its space group.", "No lower state came from starting with parallel or opposed spins.", "Spin–orbit coupling's change in the states at the Fermi level is so large that it may come from a sharp peak in the density of states, and is then unreliable.", "No value is given for the states at the Fermi level or the Sommerfeld coefficient, since the k-mesh may be too coarse for them."]}, "run_times": {"relaxation_and_ground_state": ["Our DFT code, r²SCAN single point, 7 runs: from 5 s (4 atoms, 256 k-points, spin-polarised, light settings) to 11 s (8 atoms, 128 k-points, spin-polarised, light settings) on 4 vCPUs (AMD EPYC), summing to 50 s.", "Our DFT code, r²SCAN relaxation, 2 runs (4 atoms): 6 s (500 k-points, 3 steps) and 11 s (2,048 k-points, 4 steps) on 4 vCPUs (AMD EPYC).", "Our DFT code, r²SCAN single point with band energies (4 atoms, 500 k-points, bands at 100 k-points): 8 s on 4 vCPUs (AMD EPYC).", "Our DFT code, r²SCAN single point with density of states (4 atoms, 1,372 k-points): 9 s on 4 vCPUs (AMD EPYC).", "Our DFT code, r²SCAN+SOC single point with density of states (4 atoms, 1,372 k-points): 9 s on 16 vCPUs (AMD EPYC).", "Together these used 8.0 vCPU-minutes."]}}